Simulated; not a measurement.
{"formula": "Zn2Sn2Sb3As", "space_group": "C2", "property": "Pockels effect", "method": {"name": "r²SCAN perturbation theory for χ⁽²⁾, the Raman tensors and the Born charges, and r²SCAN+rVV10 finite displacements for the vibrations at Γ, in a clamped cell at 0 K and at low optical frequency", "program": "The DFT code, with our own scripts for combining those by Veithen, Gonze and Ghosez's formula", "known_error": "The error of these figures isn't known, since our tests against measurement counted no such run."}, "notes": ["The remaining notes are on the crystal's structure and ground state.", "With spin–orbit coupling a gap in r²SCAN+rVV10 is usually too narrow, so it needn't be nearer the real one than the gap without."], "caution": "Some of these results are doubtful; see the notes after them.", "structure": {"cell": {"a": 13.814, "b": 6.173, "c": 6.169, "beta": 116.41}, "sites": [["Zn", "4c", 0.1188, 0, 0.8542], ["Sn", "4c", 0.1221, 0.5256, 0.3826], ["Sb", "2a", 0, 0.2395, 0], ["Sb", "4c", 0.2496, 0.2633, 0.7794], ["As", "2b", 0, 0.7847, 0.5]], "relaxed_in": "r²SCAN+rVV10", "starting_structure": "a calculated one from the Open Quantum Materials Database"}, "values": {"largest_r_pm_per_V": null, "largest_n3r_pm_per_V": null, "largest_n3r_over_the_permittivity_along_the_field_pm_per_V": null}, "ground_state": {"method": "r²SCAN+rVV10", "program": "dft", "energy_above_hull_meV_per_atom": 11, "magnetic_order": "none"}, "notes_on_the_results": {"notes": ["This run failed a check, so its figures are only in these notes, as calculated, and aren't given as values. In r²SCAN+rVV10 the gap is only 0.14 eV, under our limit of 0.3 eV, below which a response of third order may be far off. In r²SCAN+rVV10 the least direct gap is only 0.14 eV, under our limit of 0.7 eV, below which a response of third order depends strongly on the gap, and may not be converged. In r²SCAN+rVV10 the least direct gap is only 0.14 eV, under our limit of 0.3 eV, below which the response to a field may not be converged.", "The electrons' response keeps r²SCAN's own gap, which is about 0.2 eV on its k-mesh, though a mesh can miss the band edges. The cell is clamped, as above its acoustic resonances, so the part that a piezoelectric strain adds is left out.", "r in pm/V, with its electrons' and its ions' parts in brackets, and x along a, y along b and z normal to both: r₆₁ = −9.75 (−12.4, +2.64), r₁₂ = −8.53 (−11.0, +2.45), r₆₃ = +6.37 (+7.47, −1.09), r₄₁ = +6.30 (+7.58, −1.28), r₅₂ = +6.03 (+7.31, −1.28), r₃₂ = +5.50 (+6.44, −0.94), and the other independent entries are smaller.", "The largest coefficient for any polarisation of the light and direction of the field is 14.7 pm/V, for light polarised at θ = 75° from z and φ = 138° from x, and a field at θ = 73° from z and φ = 143° from x. The clamped permittivity along that field is 20.0.", "Of that coefficient, taken as positive, the electrons give +18.1 pm/V and the ions −3.42. The ions' largest parts come from the vibrations at 213 cm⁻¹ (−1.33 pm/V, with its kinetic energy 61% on As and 35% on Sn), 195 cm⁻¹ (−0.84 pm/V, with 43% on Sb, 37% on Zn and 16% on Sn) and 219 cm⁻¹ (−0.66 pm/V, with 53% on As, 24% on Zn and 16% on Sn).", "The electrons' refractive index n at low frequency is 3.961 for light polarised at θ = 19° from z and φ = 0° from x; 4.145 along b; 4.364 at θ = 71° from z and φ = 180° from x (x lies along a, and z is normal to a and b). A field E changes the refractive index n by −n³rE/2.", "The product n³r reaches 1146 pm/V, for about the same light and field as r.", "The ratio of n³r to the clamped permittivity along the field reaches 57.9 pm/V, for about the same light and field as n³r.", "Spin–orbit coupling, which this response leaves out, closes the crystal's calculated gap, and if it closes the real one these values don't hold.", "The remaining notes are on the crystal's structure and ground state.", "In r²SCAN+rVV10, a gap as narrow as this crystal's is often half the real one, or less."]}, "run_times": {"this_property": ["r²SCAN DFPT Raman tensors and χ⁽²⁾ with their ground state (8 atoms, 4×4×4 k-mesh, 8×8×8 k-mesh for the density and further k-points of its own for the field's response): 96 min on 16 vCPUs (AMD EPYC).", "r²SCAN+rVV10 finite-difference Γ-point phonons with their ground state (8 atoms, 180 k-points): 2.6 min on 16 vCPUs (AMD EPYC).", "r²SCAN DFPT permittivity and Born charges with their ground state (8 atoms, 180 k-points, 600-point k-mesh for the density and further k-points of its own for the field's response): 6.0 min on 16 vCPUs (AMD EPYC).", "Together these used 28 vCPU-hours."]}}